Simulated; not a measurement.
{"property": "core-level binding energies and their shifts (XPS)", "surface": "fluorinated monoclinic HfO₂(-111), with 18.3 F per nm²", "species": "SiHMe3 (trimethylsilane), adsorbed whole. 1 of its H is bonded to 1 Hf of the surface. Within the slab 1 Hf–F bond opened.", "structure_from": "r²SCAN+rVV10 in our DFT code relaxed it, after a search with a learned potential. It's the lowest structure found in which the adsorbate stays whole, and its reactions, which may lead lower, weren't searched for. In that functional it lies at -0.84 eV from the clean slab and the free adsorbate.", "series": ["Core levels after adsorption of trimethylsilyl compounds, Me3SiX, on fluorinated monoclinic HfO₂(-111), with 18.3 F per nm², changing the group X", "Core levels after adsorption of the methylsilanes on fluorinated monoclinic HfO₂(-111), with 18.3 F per nm², changing the number of methyl groups", "Core levels after adsorption of SiHMe3 on fluorinated crystalline oxides, changing the oxide", "Core levels after adsorption of SiHMe3 on monoclinic HfO₂(-111), changing how the surface is ended"], "slab": "The slab was cut from the bulk crystal, with 3 trilayers, of which the lowest is held. Some of the top layer's O were each exchanged for two F, at places that were sought with the learned potential PET-MAD and ranked in r²SCAN+rVV10. That layer is an oxyfluoride, with about a quarter of the F below the surface. Its back has the same ending, which is held too. Here its cell has 48 F, 36 Hf, 48 O, Si, 10 H and 3 C in all, on 1.31 nm², which makes 0.76 of the added species per nm². The clean face is metastable, as a rearranged form of a slab of 132 atoms lies about 2.0 eV lower in r²SCAN+rVV10.", "definition": "A binding energy is the energy that takes one electron out of that atom's core shell, with the other electrons relaxed and the nuclei held, as in the main line of an X-ray photoelectron spectrum (XPS). It counts from the clean face's vacuum level, with the substrate's own lines held where they are on the clean face, as spectra are aligned in practice. A measured spectrum counts from the sample's Fermi level, and so lies several eV lower, so it's the distances between the lines here, the substrate's included, that compare with one. A shift is this line less the other, so that a positive one is a higher binding energy. Its initial-state part is the change in the depth of the shell's Kohn–Sham level without a hole, and its final-state part is the rest, which is negative where the hole is better screened. Satellites, multiplets and vibrations are left out.", "method": "Plane-wave PAW DFT in VASP 6.6.1, in r²SCAN, HSE06 and PBEsol, all on that one structure, with a cutoff of 450 eV, real-space projectors, Gaussian smearing of 0.05 eV, the Γ point, and the Coulomb kernel cut off across the vacuum. The PAW files are F, Hf_sv_GW, O, Si_GW, H and C. Each energy is the difference of two self-consistent total energies, with and without the hole (ΔSCF). The hole is spherical and has no spin, and the rest of the core is frozen. The runs have no spin. The electron leaves the slab. Our own classical correction turns the thin slab, with a hole in every cell, into a thick solid with one hole. It treats the hole as a charge in a layered dielectric (after Komsa and Pasquarello, Phys. Rev. Lett. 110, 095505, 2013), whose permittivity is the slab's own answer to a field in r²SCAN. With a hole the bands' fillings are held, with few or no empty bands, so VASP's warnings of too few bands and of their order are expected. The energy is minimised until a step gains under 3 meV, or for at most 16 steps (twice, if those still gain over 30), in PBEsol from the ground state's orbitals, and then in each other functional from the last one's. That aims at the state which grows out of the ground state, though where the hole pulls an empty level down, electrons can drift into it. Charges are Bader's, from critic2, and count the hole's own. They're only a rough guide to a shift, since a hole makes its atom's basin swell, and the border between two atoms of one element moves easily. So a species' gain of Bader electrons overstates what the hole draws from the slab, most of all where its atom is bonded to the surface. A bond here is a distance within about 0.4 Å of the sum of two covalent radii.", "scale": "The calculation gives only differences, so each functional is made to match one measured line of each element, which no shift depends on: Si 2p3/2 at 107.1 eV in SiH4 gas (our estimate from the 107.3 eV that Ozaki et al., 2016 give for Si 2p, which we take for the doublet's centre); C 1s at 290.84 eV in CH4 gas (as given by Wang and Chong, 2025); Hf 4f7/2 at 14.2 eV from the Fermi level in hafnium (as given by the X-Ray Data Booklet), with HSE06 made to match r²SCAN on HfCl4 gas instead; F 1s at 694.31 eV in HF gas (as given by Beach, 1985); O 1s at 539.9 eV in H2O gas (as given by Ozaki et al., 2016). ", "known_errors": "Our lab check was on OH, water and small molecules on oxides, half of them on TiO₂. r²SCAN missed 14 measured shifts between two lines of one element in one sample by 0.30 eV on average, or 11% of their mean size (HSE06 by 0.31 eV and PBEsol by 0.29 eV), and by 1.1 at most, and had the right sign in 14 of the 14 of 0.2 eV or more. It missed 4 distances between lines of unlike elements by 0.34 eV on average, or 0.16% (HSE06 by 0.26 eV and PBEsol by 0.53 eV), and by 0.5 at most. That met our own marks. It had no case like this one, with such a species on this sort of substrate, so these values' errors may be larger. A transition metal's own line in a compound is less sure: r²SCAN missed 6 measured shifts of Ti, Cr, Fe and Co between gases by 0.45 eV on average, or 18% (HSE06 by 0.30 eV). The scale of Hf is set in a metallic crystal, and carries over to other materials less well. On such scales r²SCAN's binding energies of gases were off from measurements by -0.1 to +0.1 eV for Sn, -1.2 to -0.3 eV for Ti, -1.1 to -0.3 eV for Cr, +0.3 to +0.4 eV for Fe and +0.2 to +0.9 eV for Co (at most 0.3%), and no other element was tested. A distance between such a line and another element's has that error too, and shifts between like compounds should be surer. On the molecules by which we chose the PAW files, r²SCAN's shifts differed on average from those of all-electron PySCF, whose whole core relaxes, by 0.18 eV for Si (7%; 6 molecules; 0.11 eV in the final-state part alone), 0.05 eV for C (1%; 10 molecules; 0.03 eV in the final-state part alone), 0.04 eV for Hf (2%; 3 molecules; 0.25 eV in the final-state part alone), 0.03 eV for F (3%; 8 molecules; 0.01 eV in the final-state part alone) and 0.03 eV for O (2%; 8 molecules; 0.05 eV in the final-state part alone). In tests on a few insulators and semiconductors, a line moved by 0.03 eV on average and 0.16 at most with the holes twice as far apart, at the same coverage (21 holes, in PBEsol); by 0.03 eV on average and 0.10 at most with a thicker slab (9 holes, in PBEsol); by 0.01 eV on average and 0.08 at most with a finer k-mesh (15 holes, in PBEsol); by 0.03 eV on average and 0.13 at most with a cutoff of 600 eV and exact projectors (9 holes, in r²SCAN). Between our thin slabs of one compound, the distance of the substrate's own lines from each other varies by up to about 0.4 eV (0.7 in SrTiO₃). No shift of a surface species from a free molecule was checked against measurements, and such a one also has the error of the face's vacuum level. The lines are for this coverage, and include the field of the species in the other cells. In three PBEsol tests outside metals, a quarter of the coverage moved a line by 0.14 to 0.37 eV, or 14 to 27% of the species' change to the vacuum level. A line also depends on its structure: bonds 0.02 Å shorter moved one molecule's Hf 4f by 0.22 eV.", "substrate": {"about": "Its own lines are of a hole on one atom near the clean slab's middle, which is only 5 Å under its outermost atoms, moved by their initial-state shifts to the mean of that element's atoms there.", "binding_energy_eV": {"Hf 4f7/2": {"r²SCAN": 23.8, "HSE06": 23.9, "PBEsol": 23.3}, "O 1s": {"r²SCAN": 537.84, "HSE06": 537.95, "PBEsol": 537.83}}, "standard_deviation_of_those_atoms'_levels_in_r²SCAN_eV": {"Hf": 0.08, "O": 0.21}, "electronic_permittivity_in_the_slab's_middle_in_r²SCAN": 4.4, "change_of_the_vacuum_level_from_the_clean_face's_in_r²SCAN_eV": -0.6}, "lines": [{"line": "Si 2p3/2", "atom": "Si1", "which_is": "Si in SiHMe3, bonded to H and 3 C", "atoms_like_it_with_itself": 1, "bond_lengths_ang": {"H": [1.54], "C": [1.85, 1.86, 1.86]}, "height_over_the_clean_face's_outermost_heavy_atom_ang": 1.4, "binding_energy_eV": {"r²SCAN": 106.4, "HSE06": 106.47, "PBEsol": 106.35}, "shifts": [{"from": "free SiHMe3's Si bonded to H and 3 C", "eV": {"r²SCAN": 0.43, "HSE06": 0.49, "PBEsol": 0.36}, "initial-state_part_in_r²SCAN_eV": 1.58, "final-state_part_in_r²SCAN_eV": -1.15}], "in_r²SCAN": {"bader_charge_without_and_with_the_hole_e": [2.75, 1.78], "species'_gain_of_bader_electrons_with_the_hole": 0.12, "correction_for_the_hole's_images_already_included_eV": 2.83}}, {"line": "C 1s", "atom": "C2", "which_is": "C in SiHMe3, bonded to 3 H and Si", "atoms_like_it_with_itself": 3, "bond_lengths_ang": {"H": [1.09, 1.09, 1.09], "Si": [1.85]}, "height_over_the_clean_face's_outermost_heavy_atom_ang": 1.7, "binding_energy_eV": {"r²SCAN": 289.81, "HSE06": 289.85, "PBEsol": 289.82}, "shifts": [{"from": "free SiHMe3's C bonded to 3 H and Si", "eV": {"r²SCAN": -0.12, "HSE06": -0.09, "PBEsol": -0.16}, "initial-state_part_in_r²SCAN_eV": 0.91, "final-state_part_in_r²SCAN_eV": -1.03}], "in_r²SCAN": {"bader_charge_without_and_with_the_hole_e": [-0.81, -1.42], "species'_gain_of_bader_electrons_with_the_hole": 0.08, "correction_for_the_hole's_images_already_included_eV": 2.88}}, {"line": "Hf 4f7/2", "atom": "Hf3", "which_is": "surface Hf bonded to 3 O, 4 F and H", "atoms_like_it_with_itself": 1, "bond_lengths_ang": {"O": [1.96, 2.03, 2.26], "F": [2.03, 2.06, 2.13, 2.38], "H": [2.14]}, "height_over_the_clean_face's_outermost_heavy_atom_ang": -2.2, "binding_energy_eV": {"r²SCAN": 24.63, "HSE06": 24.76, "PBEsol": 24.07}, "shifts": [{"from": "the substrate's own line", "eV": {"r²SCAN": 0.83, "HSE06": 0.86, "PBEsol": 0.77}, "initial-state_part_in_r²SCAN_eV": 0.69, "final-state_part_in_r²SCAN_eV": 0.14}], "in_r²SCAN": {"bader_charge_without_and_with_the_hole_e": [2.68, 2.83], "correction_for_the_hole's_images_already_included_eV": 2.4}}, {"line": "F 1s", "atom": "F4", "which_is": "surface F bonded to Hf", "atoms_like_it_with_itself": 1, "bond_lengths_ang": {"Hf": [1.92]}, "height_over_the_clean_face's_outermost_heavy_atom_ang": -0.5, "binding_energy_eV": {"r²SCAN": 691.2, "HSE06": 691.19, "PBEsol": 691.1}, "in_r²SCAN": {"bader_charge_without_and_with_the_hole_e": [-0.68, 0.04], "correction_for_the_hole's_images_already_included_eV": 2.45}}, {"line": "Hf 4f7/2", "atom": "Hf5", "which_is": "surface Hf bonded to 4 F and 4 O", "atoms_like_it_with_itself": 1, "bond_lengths_ang": {"F": [1.9, 2.07, 2.2, 2.22], "O": [2.1, 2.14, 2.27, 2.42]}, "height_over_the_clean_face's_outermost_heavy_atom_ang": -2.2, "binding_energy_eV": {"r²SCAN": 24.79, "HSE06": 24.91, "PBEsol": 24.23}, "shifts": [{"from": "the substrate's own line", "eV": {"r²SCAN": 0.99, "HSE06": 1.02, "PBEsol": 0.93}, "initial-state_part_in_r²SCAN_eV": 0.68, "final-state_part_in_r²SCAN_eV": 0.31}], "in_r²SCAN": {"bader_charge_without_and_with_the_hole_e": [2.73, 2.92], "correction_for_the_hole's_images_already_included_eV": 2.35}}], "agreement_of_the_functionals": {"shifts_whose_sign_they_agree_on": 3, "shifts_whose_sign_they_disagree_on": 0, "other_shifts_within_0.1_eV_of_zero_in_one_or_more": 1, "their_mean_span": "0.09 eV, or 16% of the shifts' mean size"}, "clean_face's_top_atoms'_binding_energies_in_r²SCAN_eV": ["F bonded to Hf, 0.0 Å deep: 690.96", "Hf bonded to 5 F and 3 O, 1.8 Å deep: 24.59", "F bonded to 2 Hf, 0.9 Å deep: 692.22", "F bonded to 3 Hf, 1.4 Å deep: 693.89", "Hf bonded to 5 F and 4 O, 2.1 Å deep: 25.17", "Hf bonded to 3 O and 4 F, 2.2 Å deep: 24.73", "Hf bonded to 3 F and 4 O, 2.7 Å deep: 24.60"], "structure": {"about": "In Å, with z along the outward normal. The atoms with lines are numbered, and the rest of the species and the slab's nearest atoms follow.", "cell_ang": [[11.87, 0.0, 0.0], [-4.945, 11.033, 0.0], [0.0, 0.0, 24.0]], "atoms": ["Si1 0.00 0.00 0.00", "C2 -1.47 -1.10 0.26", "Hf3 0.83 -0.19 -3.55", "F4 -3.93 3.33 -1.89", "Hf5 -1.64 2.11 -3.60", "H 0.16 0.10 -1.53", "H -2.38 -0.65 -0.14", "H -1.61 -1.25 1.34", "H -1.33 -2.08 -0.19", "C -0.25 1.75 0.57", "H -1.18 2.17 0.18", "H 0.57 2.40 0.28", "H -0.31 1.76 1.66", "C 1.58 -0.73 0.65", "H 2.44 -0.09 0.42", "H 1.51 -0.82 1.74", "H 1.77 -1.72 0.24", "F -2.04 1.18 -2.00", "Hf -4.88 3.52 -3.55", "O 0.40 1.71 -3.38", "O 0.76 -0.63 -5.53", "F 2.31 -0.67 -2.24", "F -0.36 -1.76 -2.93", "F -0.90 3.54 -2.31", "F 2.76 0.29 -4.30", "O -1.27 0.13 -4.31", "F -2.84 3.90 -4.06", "F -3.78 1.53 -3.78", "O -2.02 2.11 -5.84", "F 1.89 -2.29 -3.90", "O -0.39 3.92 -4.61", "F -4.17 7.67 -1.37", "F 1.53 4.02 -1.37", "F -3.30 -1.31 -2.51", "F -6.08 2.01 -2.83", "F -1.70 -3.69 -2.33", "F -4.74 0.34 -1.35", "O -5.30 5.42 -3.25", "F -2.64 6.09 -2.52", "Hf 1.20 3.54 -3.17", "F 3.84 -2.74 -1.98"]}, "run_times": ["the ground state of a slab in VASP, in PBEsol and then r²SCAN and then HSE06, with its answer to a field (146 atoms): 3,612 s on 16 vCPUs (AMD EPYC).", "a core hole of a slab in VASP, in PBEsol and then r²SCAN and then HSE06, 5 runs (146 atoms): 2,278 to 3,011 s each on 16 vCPUs (AMD EPYC, Intel Xeon)."]}